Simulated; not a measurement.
{"formula": "Rb2TbScTe4", "space_group": "P2/m", "property": "point defect", "of": {"defect": "Zr on Sc's site"}, "method": {"name": "r²SCAN+rVV10 supercell at one k-point, searched from several starting structures in PBEsol, corrected for its size, and set against HSE06's band edges", "program": "VASP 6.6.1, with our DFT code for the band edges and the permittivity, and pydefect 0.10.1 for the correction"}, "notes": ["Charges from +1 to −3 were calculated, in a supercell of 48 atoms whose images lie 9.8 Å apart. There, at one mean-value k-point, away from Γ, VASP relaxed 20 defect structures with PBEsol, and then, with r²SCAN+rVV10, the best at each charge that the defect held. A relaxation stops, often at its first step in the second functional, once it is predicted to gain under 4 meV more in the first or 8 meV in the second, and that gain is counted. One that runs out of steps may have up to 50 meV left. The size correction (after Kumagai and Oba) uses a static permittivity of 7.8 to 15.7 by axis.", "Where Zr has a partly filled d or f shell, its levels are less sure, since r²SCAN misplaces such a shell.", "The remaining notes are on the crystal's structure and ground state.", "Tb is calculated as trivalent, with its 4f electrons held in the core, so their moment and levels are left out. Its PAW file is pslibrary's, regenerated with an added f projector that was set by agreement with VASP.", "The gap in r²SCAN+rVV10 is typically 20 to 30% too narrow, by our tests."], "caution": "Some of these results are doubtful; see the notes after them.", "values": {"host_band_gap_eV": 1.72, "stable_charges": [1, 0, -1], "transition_levels": [{"charges": "+1/0", "above_valence_band_eV": 1.12, "below_conduction_band_eV": 0.59}, {"charges": "0/-1", "above_valence_band_eV": 1.64, "below_conduction_band_eV": 0.07}], "formation_energy_with_fermi_level_at_valence_band_top_eV": {"+1": -0.83, "0": 0.29, "-1": 1.93, "-2": 4.36}, "formation_energy_with_fermi_level_in_mid_gap_eV": 0.03, "growth_for_these_energies": {"favours_the_defect": "most", "chemical_potentials_from_elements_at_0_K_eV": {"Zr": -0.81, "Sc": -1.97}, "in_equilibrium_with": ["the phases into which the crystal would decompose, in its place", "solid RbScTe₂ (structure by analogy)", "solid Rb₄ZrTe₄ from Alexandria", "solid RbZr₆Te₈ (structure by analogy)", "solid Rb₂ZrTe₃ from the Materials Project"]}, "unpaired_electrons": {"+1": 0, "0": 1, "-1": 2}, "capture_of_a_carrier": {"charge_before": 0, "captures": "hole", "zero_phonon_line_eV": 1.12, "relaxation_energy_eV": 0.24, "mean_phonon_energy_meV": 18, "huang_rhys_factor": 13.7, "classical_barrier_to_nonradiative_capture_eV": 0.79, "emission_peak_if_radiative_eV": 0.88, "emission_width_at_300_K_eV": 0.27}}, "structure": {"cell": {"a": 7.626, "b": 4.399, "c": 8.792, "beta": 106.77}, "sites": [["Rb", "1a", 0, 0, 0], ["Rb", "1e", 0.5, 0.5, 0], ["Tb", "1f", 0, 0.5, 0.5], ["Sc", "1g", 0.5, 0, 0.5], ["Te", "2m", 0.2438, 0, 0.6996], ["Te", "2n", 0.2789, 0.5, 0.3059]], "relaxed_in": "r²SCAN+rVV10", "starting_structure": "a calculated one from the Alexandria database"}, "ground_state": {"method": "r²SCAN+rVV10", "program": "our DFT code", "energy_above_hull_meV_per_atom": 8, "magnetic_order_without_4f_moments": "none"}, "notes_on_the_results": {"notes": ["Aligned by the mean electrostatic potential, HSE06's valence-band top lies 0.19 eV below r²SCAN+rVV10's, and its conduction-band bottom 0.24 eV above r²SCAN+rVV10's, whose gap is 1.28 eV with the supercell's settings. Spin–orbit coupling is left out, and may narrow that gap by up to a few tenths of an eV. The 4f electrons of Tb are held in the core, so any band edge, level or trapping that they would bring is left out. Unless it is said below, a deep level stays put while those edges move, so its depth changes by that edge's shift.", "At a charge of +1, it has 6 Te at 2.95 Å, where Sc had 6 Te at 2.99 Å. At a charge of 0, with one unpaired electron and 77% of the atoms' spin on one Zr, it has 6 Te at 3.01 Å, where Sc had 6 Te at 2.99 Å. At a charge of −1, with two unpaired electrons and 60% of the atoms' spin on one Zr, it has 6 Te at 3.02 to 3.05 Å, where Sc had 6 Te at 2.99 Å.", "These energies put the crystal 8 meV per atom above its competing phases of other formulas, which is within the functional's error, so it is taken as level with them, which narrows the chemical potentials' range or fixes them.", "At a charge of 0 the defect can capture a hole from the valence-band top, which frees 1.12 eV. The atoms then move, by 2.0 amu^½ Å in mass-weighted distance, and give 0.24 eV to phonons, so the emission peaks at 0.88 eV. Of that relaxation, 0.12 eV is the correction for the cell's size, mostly for the ions' polarisation beyond it. The motion and its forces are only those within the cell. By the forces that set off that motion, the phonons' mean energy is 18 meV, and so the Huang–Rhys factor is 14. That makes the band 0.16 eV wide at half its height in the cold, and 0.27 eV at 300 K. The two states' parabolas cross 0.79 eV up, which is the classical barrier to capture without light. Any error in HSE06's gap passes into these energies. Stiff modes rule the phonons' mean energy, so the Huang–Rhys factor is a lower bound. This isn't the light of a transition within Zr's own d or f shells, which wasn't calculated. In our tests in GaN, this method's emission peaks were 0.15 to 0.9 eV too low.", "With the Fermi level at the valence-band top, the formation energy is 7.32 eV at a charge of −3. By these runs that charge is never stable, and in a larger cell the defect may not keep it.", "With the Fermi level less than 0.83 eV above the valence-band top its energy is below zero, so it would form until it had pushed the Fermi level back.", "At a charge of −2, where it isn't stable, the last carriers may be the band's own, which only so small a cell holds near the defect. The level (0/−1) lies inside r²SCAN's own conduction band, and would leave the gap if it moved with that edge to HSE06's. The level (0/−1) lies so near the conduction-band bottom that the charge −1 may not be stable. Each charge's spin was chosen at a k-point that splits degenerate levels, and in PBEsol unless another came close there, so a higher one may be the true one. Only the nearest neighbours are listed, so longer bonds may be left out."], "on_the_method": {"known_error": "Twenty donors' levels were 0.15 eV from measured ones on average, but the seven deeper than 0.1 eV were 0.4 off and the worst 1.4; formation energies were 0.5 eV off for Schottky and Frenkel pairs, nearly all in halides, and a like calculation of neutral oxygen vacancies was 0.8 eV off."}}, "run_times": {"this_property": ["Our DFT code, r²SCAN single point, 2 runs (8 atoms): 7 s (36 k-points) and 17 s (140 k-points) on 4 vCPUs (Intel Xeon).", "Our DFT code, r²SCAN single point with band energies (8 atoms, 36 k-points, bands at 96 k-points): 14 s on 16 vCPUs (Intel Xeon).", "Our DFT code, r²SCAN single point with band energies, 2 runs (8 atoms): 12 s (36 k-points, bands at 21 k-points) and 13 s (72 k-points, bands at 4 k-points) on 4 vCPUs (Intel Xeon).", "Our DFT code, HSE06 single point with band energies (8 atoms, 48 k-points, bands at 1 k-point): 1.9 min on 16 vCPUs (Intel Xeon).", "Our DFT code, r²SCAN DFPT Γ-point phonons, permittivity and Born charges with their ground state (8 atoms, 80 k-points, 384-point k-mesh for the field's response in a reduced basis, 672-point k-mesh for the sum of the electric susceptibility): 9.0 min on 16 vCPUs (Intel Xeon).", "pydefect, finite-size charge corrections, 31 runs: 2 to 5 s each on 4 vCPUs (AMD EPYC), summing to 80 s.", "Its runs, timed or not, include those on the perfect crystal, and any on an element, but not those behind its hull of competing phases."]}}